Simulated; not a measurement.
{"formula": "ScAgGa2", "space_group": "P4/mmm", "property": "orbital make-up of the electronic states", "method": {"name": "r²SCAN, with Löwdin's projections of the states", "program": "our DFT code", "known_error": "In our tests on 61 crystals, our DFT code and VASP agreed within 0.05 eV on a centre and 1 point on a share nine times in ten, but another choice of orbitals often changes a share by 10 to 60% of itself, and typically moves a centre by 0.1 eV, or by 0.3 for an early metal's d and 0.7 for a metal's p."}, "notes": ["Our DFT code projects the states on free atoms' orbitals, made orthogonal by Löwdin's method, and our own script averages over energy, so counts and shares are approximate.", "A shell's centre is the mean energy of the middle 80% of its filled states, over all its element's atoms, and its marks are the means around their 10% and 90% points. Its count includes its share of the bonds, so a formally empty shell has one too.", "Energies are from the Fermi level, and states are counted down to −12 eV, or −17 for Sc 3d, Ga 4s and Ga 4p. A shell may have gaps between its marks, so its centre is a mean and needn't be a level. Weight in a distant band can pull a mark far out, and the centre too.", "Densities of states are of both spins, and are converged to about 5%, except beside narrow peaks and in dips. Those at the Fermi level are averaged over about 0.1 eV, so beside a steep edge they take in its tail.", "The rest of the states lies in shells that aren't named, such as most elements' outer s, or in no orbital, as between the atoms. Most metals' empty p shells aren't projected on, so their neighbours' counts and shares take in part of that weight.", "The d shell of Sc is wide enough to take in part of the neighbours' states, so its weight in the filled states and at the Fermi level can be too high."], "caution": "The crystal's structure or ground state is in some doubt; see the notes after the results.", "values": {"filled_shells": {"Sc 3d": {"electrons_per_atom": 2.0, "centre_eV": -1.79, "lower_mark_eV": -6.1, "upper_mark_eV": -0.2}, "Ag 4d": {"electrons_per_atom": 9.7, "centre_eV": -5.23, "lower_mark_eV": -6.0, "upper_mark_eV": -3.9}, "Ga 4s": {"electrons_per_atom": 1.2, "centre_eV": -6.14, "lower_mark_eV": -8.9, "upper_mark_eV": -1.9}, "Ga 4p": {"electrons_per_atom": 2.3, "centre_eV": -3.03, "lower_mark_eV": -7.3, "upper_mark_eV": -0.5}}, "states_at_the_fermi_level_per_eV_per_atom": 0.46, "mean_states_per_eV_per_atom_in_ranges_from_the_fermi_level": {"−1.5 to 0 eV": 0.52, "−0.3 to 0 eV": 0.52, "0 to 0.3 eV": 0.43, "0 to 1.5 eV": 0.37}, "shares_at_the_fermi_level_percent": {"Sc 3d": 48, "Ga 4p": 35, "Ag 4d": 6, "Ga 4s": 5, "the rest": 6}, "states_at_the_fermi_level_per_eV_per_atom_of_its_element": {"Sc 3d": 0.88, "Ag 4d": 0.11, "Ga 4s": 0.041, "Ga 4p": 0.32}}, "structure": {"cell": {"a": 4.153, "c": 4.058}, "sites": [["Sc", "1a", 0, 0, 0], ["Ag", "1c", 0.5, 0.5, 0], ["Ga", "2e", 0, 0.5, 0.5]], "relaxed_in": "r²SCAN", "starting_structure": "a calculated one from the Alexandria database"}, "ground_state": {"method": "r²SCAN", "program": "our DFT code", "energy_above_hull_meV_per_atom": 71, "magnetic_order": "none"}, "notes_on_the_results": {"notes": ["Within 1.5 eV of the Fermi level the density of states, per eV and atom and averaged over about 0.1 eV, is highest (0.62) at −0.65 eV. Within 1.5 eV of the Fermi level it is lowest (0.29) at the upper end of that range.", "The remaining notes are on the crystal's structure and ground state.", "Another structure of this formula, one built by analogy with a form of TbAgGa₂, in space group Pnma, lies 65 meV per atom below the crystal."]}, "run_times": {"this_property": ["Our DFT code, r²SCAN single point with density of states (4 atoms, 9×9×9 k-mesh, 16×16×16 k-mesh for the density of states): 12 s on 4 vCPUs (AMD EPYC)."]}}